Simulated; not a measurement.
{"formula": "TiFeAl5", "space_group": "P4/mmm", "property": "relaxed structure and formation energy", "method": {"name": "r²SCAN", "program": "dft", "known_error": "On magnetic metals in our tests, it missed measured formation enthalpies by 0.08 eV per atom and volumes by 2% on average. Its competing phases and elements may have used any of our builds. Put on one zero, their energies agreed within 0.13 meV per atom in nine of ten, but about one magnetic run in fifty ended in another state."}, "notes": ["A learned potential took the relaxation's first steps, and DFT finished it. No distortion of lower symmetry was looked for, except any that an order of spins or orbitals brings, so the crystal may be unstable against one.", "The hull is built from a list of measured and predicted phases of these elements, in the same method. Most of those were relaxed by a learned potential and then loosely by DFT, which in a few left the potential's cell as it was.", "In our tests the cohesive energies of 22 transition metals missed by 0.4 eV per atom on average, and a compound carries its elements' errors in proportion.", "The states at the Fermi level are averaged over about 0.1 eV.", "A label such as Al1 counts that element's sites, in the structure's order.", "The formation energy is relative to ω-Ti (lower in r²SCAN than its usual form), ferromagnetic bcc Fe and fcc Al.", "Our list of phases has no other structure of this formula, so none was compared.", "r²SCAN puts the magnetic metals Cr, Fe and Co too low in energy beside many of their compounds, so one that has been made can seem unstable, most of all where that element is among its competing phases. In our tests, the formation energies of CoSb, Co₂P, Zr₂Co, HfCo₂, FeGe, FeSi and Cr₃Si lay about 0.1 to 0.2 eV per atom above measured ones, but those of Pt's alloys with Cr or Fe (CrPt₃, FePt, FePt₃ and Fe₃Pt) lay about as far below.", "r²SCAN can give a metal moments that are too large, or that the real one lacks, and can choose the wrong order."], "structure": {"cell": {"a": 4.043, "c": 6.564}, "sites": [["Ti", "1a", 0, 0, 0], ["Fe", "1b", 0, 0, 0.5], ["Al", "1c", 0.5, 0.5, 0], ["Al", "4i", 0, 0.5, 0.2986]], "relaxed_in": "r²SCAN", "before_relaxation": {"source": "a calculated one from the Alexandria database", "space_group": "P4/mmm", "cell": {"a": 4.053, "c": 6.581}, "sites": [["Ti", "1a", 0, 0, 0], ["Fe", "1b", 0, 0, 0.5], ["Al", "1c", 0.5, 0.5, 0], ["Al", "4i", 0, 0.5, 0.3013]]}}, "values": {"formation_energy_eV_per_atom": -0.317, "energy_above_hull_meV_per_atom": 42, "cohesive_energy_eV_per_atom": 4.22, "band_gap_eV": 0.0, "states_at_fermi_level_per_eV_per_atom": 0.42, "unenhanced_sommerfeld_coefficient_mJ_per_K2_per_mol_of_atoms": 0.98, "density_g_per_cm3": 3.69, "volume_Å3_per_atom": 15.33, "magnetic_order": "antiferromagnetic", "kind_of_order_is_decided_in_this_method": true, "net_moment_μB_per_formula_unit": 0.0, "dimensions_of_bonding": 3, "is_polar": false, "nearest_neighbours_Å": {"Fe–Al": 2.42, "Al–Al": 2.64, "Ti–Al": 2.82}, "neighbours": {"Ti": "12 Al (8 at 2.82 and 4 at 2.86 Å)", "Fe": "8 Al at 2.42 Å [cube]", "Al1": "8 Al at 2.82 Å and 4 Ti at 2.86 Å [cuboctahedron]", "Al2": "2 Fe at 2.42 Å, 7 Al (1 at 2.64, 2 at 2.82 and 4 at 2.86 Å) and 2 Ti at 2.82 Å"}, "shortest_distances_of_other_pairs_Å": {"Ti–Fe": 3.28}, "lowest_mixture_of_other_formulas": [{"formula": "TiAl3", "space_group": "I4/mmm", "share_of_atoms": 0.571, "formation_energy_eV_per_atom": -0.44}, {"formula": "FeAl2", "space_group": "I4/mmm", "share_of_atoms": 0.429, "formation_energy_eV_per_atom": -0.251, "structure_is_by_analogy": true}], "energy_above_that_mixture_meV_per_atom": 42}, "notes_on_the_results": {"notes": ["The relaxed crystal is itself among the listed phases, one from Alexandria."]}, "run_times": {"relaxation_and_ground_state": ["The learned potential PET-OMat, first guess at the structure, which DFT may not use (7 atoms): 10 s on 4 vCPUs (AMD EPYC).", "r²SCAN single point, 23 runs: from 6 s (7 atoms, 392 k-points, light settings) to 20 s (7 atoms, 810 k-points, spin-polarised) on 4 vCPUs (AMD EPYC), summing to 4.9 min.", "r²SCAN single point, 6 runs (spin-polarised): from 9 s (14 atoms, 216 k-points, light settings) to 12 s (14 atoms, 250 k-points, light settings) on 16 vCPUs (AMD EPYC), summing to 61 s.", "r²SCAN relaxation, 6 runs (spin-polarised): from 8 s (7 atoms, 384 k-points, 7 steps) to 15 s (7 atoms, 300 k-points, 8 steps) on 16 vCPUs (AMD EPYC), summing to 79 s.", "r²SCAN single point (14 atoms, 196 k-points, spin-polarised, light settings): 33 s on 4 vCPUs (AMD EPYC).", "r²SCAN single point with band energies (14 atoms, 400 k-points, bands at 111 k-points, spin-polarised): 19 s on 16 vCPUs (AMD EPYC).", "Together these used 65 vCPU-minutes."]}}